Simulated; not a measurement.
{"material": "amorphous SiO₂/largely crystalline HfO₂ with an oxide layer of 50% Ca and 50% La", "family": "dipole layers between amorphous silica and largely crystalline hafnia", "design": {"dopant": "Ca", "codopant": "La", "share": 50}, "added_cations_1e14_per_cm2": {"Ca": 3.63, "La": 3.63}, "method": "Learned potentials made this structure. NEP89 quenched the two films, and PET-MAD relaxed them, and then, with every mass set to 25 u, melted the middle of the stack at 5000 K, held it at 3200 K for 4.5 ps, cooled it to 1400 K in 9 ps and then to 100 K, and relaxed it. r²SCAN at 500 eV (PAW, Γ point, dipole correction) then relaxed it for up to 12 steps, towards 0.12 eV/Å. Atoms tagged 0 stayed where the potentials put them, and those tagged 2 moved as one body. The undoped stacks' and crystalline oxides' values were calculated beforehand in the DFT code, with the same PAW files. A threshold shift is the vacuum step of a blank, which is the same stack with a layer of HfO₂, less this stack's.", "check_against_measurements": "This method missed its check: for six elements, differences between mean shifts were 0.32 V off, where 0.25 was allowed and predicting no change gives 0.44. That supports a large change's direction, and not its size. The other quantities are unchecked. No measured shift was compared for Ca.", "limits": "There is no silicon channel, gate metal or fixed charge, and the layer was put at the interface by hand. The potentials have no explicit long-range electrostatics. PET-MAD's energies favour large dipoles more than r²SCAN's do, so it probably exaggerates differences between layers. The slab's free faces can set its gap. The melt's height is fixed by an assumed volume for each oxide, which the added thickness mostly repeats.", "note": "This is one small glass. Its step scatters from glass to glass by 0.6 to 1.2 V, depending on the layer, so only the mean of many is a prediction. A state's shares are as the DFT code divides it among the atoms, and another division would give other shares.", "zero_of_the_shifts": "The blank only adds HfO₂ to HfO₂, which should shift nothing, yet its vacuum step lies 0.26 ± 0.05 V from that of the stack with no layer, for an unknown cause. So the zero of these shifts is unsure by about that much, and those from the blank were mostly more negative than the measured ones.", "threshold_shift_of_all_cells_V": {"mean": -0.722, "standard_error": 0.076, "cells": 127, "mean_from_the_stack_with_no_layer": -0.454}, "r2SCAN": {"vacuum_step_hafnia_less_silica_eV": -0.945, "slab_gap_eV": 3.94, "highest_filled_state_shares": {"Si": 0.05, "O": 0.93, "Hf": 0.01, "La": 0.01, "Ca": 0.01}, "lowest_empty_state_shares": {"Si": 0.0, "O": 0.39, "Hf": 0.61, "La": 0.0, "Ca": 0.0}, "threshold_shift_V": -0.582, "largest_force_left_eV_per_angstrom": 0.552, "dopants": {"Ca": {"effective_coordination_number": 5.76, "oxygen_bond_angstrom": 2.395, "share_of_its_oxygens_on_Si": 0.55, "share_of_its_oxygens_on_Hf": 0.55}, "La": {"effective_coordination_number": 5.57, "oxygen_bond_angstrom": 2.418, "share_of_its_oxygens_on_Si": 0.79, "share_of_its_oxygens_on_Hf": 0.26}}, "Si_O_Si_bridges": 40, "oxygens_on_one_Si": 16, "O_O_bonds": 0}, "structure_from_the_learned_potentials": {"cell_angstrom": [10.5, 10.5, 29.0], "elements": "Si Si O O Si O Si O Si Si O O O O O O Si O O Si O O Si O O O O O Si O O O O Si O O Si Si O O Si O Si Si O O Si Si O O O O O O Si O O O O O O O Si O O Si O Si Si O O Si O O O Hf Hf O Hf Hf O Hf Hf O O O O O O Hf O O O O O O O O O Hf Hf O O O Hf Hf O O O Hf O O O O Hf O Hf O O Hf Hf O Hf Hf Hf Hf O O O O O Hf O Hf O O O O O Hf O O O Hf O La Ca Ca La O O O La O Ca La O O O O O Ca", "tags": "101011110001111000100001101100000001100111100011101010011100011000010001112212221112122122111221222121121112122221211122121121211122221121211122111111111111111111", "positions_angstrom": [[0.873, 4.027, 11.858], [3.743, 7.962, 6.133], [8.924, 7.253, 12.706], [6.683, 7.696, 8.028], [4.252, 4.027, 14.431], [9.15, 8.677, 10.48], [5.456, 9.394, 11.986], [2.752, 5.66, 9.199], [7.82, 4.75, 7.186], [2.595, 2.684, 7.463], [5.491, 1.182, 6.3], [1.162, 9.158, 12.198], [2.711, 1.336, 14.688], [4.98, 10.383, 13.14], [5.676, 9.913, 10.449], [7.615, 5.301, 8.705], [2.109, 6.927, 8.443], [10.08, 1.79, 8.299], [6.261, 6.482, 10.502], [6.416, 6.373, 8.913], [4.412, 10.348, 8.262], [3.906, 3.559, 7.782], [4.159, 0.345, 6.725], [6.894, 8.701, 12.263], [2.587, 6.213, 16.526], [9.396, 4.462, 7.023], [6.631, 3.362, 11.48], [4.538, 1.664, 10.655], [6.806, 7.455, 6.417], [1.114, 6.364, 7.311], [6.284, 1.548, 8.796], [2.072, 2.208, 8.899], [2.573, 7.153, 5.281], [4.028, 4.717, 8.903], [5.128, 5.672, 8.25], [0.299, 3.356, 10.438], [10.021, 7.708, 9.492], [6.64, 1.864, 7.231], [7.368, 5.939, 6.161], [2.595, 4.428, 14.656], [0.174, 10.417, 12.121], [4.939, 5.532, 14.305], [8.472, 8.621, 11.994], [9.496, 8.738, 6.489], [3.752, 9.564, 5.833], [1.523, 3.654, 6.789], [1.963, 5.905, 15.041], [0.584, 1.985, 9.605], [4.403, 4.187, 10.381], [0.493, 5.216, 5.093], [10.084, 4.65, 12.596], [6.892, 3.44, 6.954], [4.247, 8.287, 12.019], [9.544, 8.254, 8.05], [1.056, 6.641, 5.719], [1.204, 7.83, 9.46], [9.8, 6.239, 10.059], [0.412, 0.788, 10.723], [3.296, 7.754, 7.698], [2.926, 1.389, 6.572], [8.011, 1.134, 6.833], [9.133, 10.026, 12.521], [5.083, 3.025, 11.397], [10.473, 7.84, 5.536], [5.292, 7.533, 5.801], [9.605, 1.288, 6.805], [10.063, 10.273, 6.423], [5.174, 0.62, 9.543], [0.107, 3.94, 6.085], [7.954, 8.522, 5.946], [10.096, 2.412, 5.697], [1.372, 2.002, 14.097], [0.562, 2.517, 15.402], [3.186, 0.305, 18.515], [2.029, 4.013, 22.09], [8.749, 0.512, 23.472], [2.074, 9.262, 17.558], [4.747, 7.518, 21.896], [3.502, 0.514, 23.481], [6.163, 2.264, 22.371], [0.486, 7.543, 17.982], [7.374, 9.426, 18.328], [4.744, 0.495, 19.65], [10.0, 4.016, 21.885], [0.397, 2.273, 20.161], [9.998, 0.515, 21.889], [4.798, 2.268, 23.848], [5.705, 9.264, 20.115], [4.748, 0.518, 21.893], [0.916, 5.764, 22.371], [4.388, 3.438, 12.86], [0.484, 0.722, 13.541], [8.608, 3.71, 18.511], [9.997, 7.515, 21.886], [2.028, 7.516, 22.091], [5.557, 2.275, 20.146], [10.046, 2.267, 23.845], [7.606, 9.265, 23.895], [7.605, 5.76, 23.9], [9.906, 7.583, 16.306], [6.163, 9.264, 22.373], [0.7, 4.496, 17.993], [6.021, 0.485, 18.034], [2.355, 2.264, 23.907], [10.142, 7.552, 19.846], [10.194, 0.423, 19.644], [3.496, 5.766, 20.295], [2.356, 9.265, 23.906], [0.78, 9.258, 20.265], [3.5, 7.514, 23.483], [7.278, 0.514, 22.08], [4.748, 4.022, 21.896], [2.028, 0.514, 22.093], [6.183, 3.958, 18.174], [0.915, 2.264, 22.375], [3.135, 3.738, 18.652], [7.37, 5.611, 18.425], [6.133, 5.764, 20.233], [10.047, 9.26, 23.846], [8.752, 7.511, 23.472], [10.174, 4.144, 19.654], [7.604, 2.262, 23.894], [7.259, 2.24, 17.848], [4.745, 7.314, 19.716], [0.914, 9.264, 22.374], [2.355, 5.66, 18.539], [7.278, 4.014, 22.081], [8.474, 9.061, 16.697], [8.433, 6.102, 16.797], [3.514, 9.006, 16.19], [7.274, 7.512, 22.088], [3.5, 4.014, 23.482], [10.047, 5.762, 23.842], [8.751, 4.012, 23.47], [0.872, 5.822, 20.209], [8.223, 2.18, 16.234], [4.798, 5.765, 23.857], [6.418, 7.601, 18.202], [2.355, 5.765, 23.902], [4.749, 4.188, 19.685], [4.577, 5.908, 18.127], [8.759, 8.988, 19.658], [4.8, 9.267, 23.852], [6.161, 5.762, 22.379], [4.662, 3.208, 15.709], [2.928, 9.619, 13.843], [9.689, 4.084, 16.194], [2.818, 2.426, 16.728], [4.772, 7.062, 16.161], [3.041, 7.919, 18.794], [0.725, 9.003, 15.819], [0.568, 0.217, 17.883], [4.099, 6.09, 12.054], [1.54, 2.832, 12.727], [9.823, 0.5, 15.847], [8.216, 5.127, 11.324], [1.95, 5.219, 11.708], [8.864, 5.957, 19.699], [2.486, 7.005, 13.975], [0.334, 6.024, 15.226], [8.405, 0.863, 18.846], [0.597, 6.924, 12.369]]}, "structure_after_r2SCAN": {"cell_angstrom": [10.5, 10.5, 29.0], "elements": "Si Si O O Si O Si O Si Si O O O O O O Si O O Si O O Si O O O O O Si O O O O Si O O Si Si O O Si O Si Si O O Si Si O O O O O O Si O O O O O O O Si O O Si O Si Si O O Si O O O Hf Hf O Hf Hf O Hf Hf O O O O O O Hf O O O O O O O O O Hf Hf O O O Hf Hf O O O Hf O O O O Hf O Hf O O Hf Hf O Hf Hf Hf Hf O O O O O Hf O Hf O O O O O Hf O O O Hf O La Ca Ca La O O O La O Ca La O O O O O Ca", "tags": "101011110001111000100001101100000001100111100011101010011100011000010001112212221112122122111221222121121112122221211122121121211122221121211122111111111111111111", "positions_angstrom": [[0.908, 4.207, 11.723], [3.743, 7.962, 6.133], [9.477, 7.968, 13.367], [6.683, 7.696, 8.028], [4.637, 4.124, 14.248], [9.459, 8.598, 10.718], [5.793, 9.348, 11.849], [2.764, 5.658, 9.185], [7.82, 4.75, 7.186], [2.595, 2.684, 7.463], [5.491, 1.182, 6.3], [1.26, 9.438, 12.085], [3.016, 1.573, 14.336], [5.441, 10.397, 12.986], [6.027, 9.911, 10.325], [7.615, 5.301, 8.705], [2.109, 6.927, 8.443], [10.08, 1.79, 8.299], [6.326, 6.397, 10.507], [6.416, 6.373, 8.913], [4.412, 10.348, 8.262], [3.906, 3.559, 7.782], [4.159, 0.345, 6.725], [7.18, 8.541, 12.219], [3.041, 6.585, 16.049], [9.396, 4.462, 7.023], [6.762, 3.095, 11.123], [4.525, 1.525, 10.64], [6.806, 7.455, 6.417], [1.114, 6.364, 7.311], [6.284, 1.548, 8.796], [2.072, 2.208, 8.899], [2.573, 7.153, 5.281], [4.028, 4.717, 8.903], [5.128, 5.672, 8.25], [0.256, 3.528, 10.311], [10.035, 7.678, 9.49], [6.64, 1.864, 7.231], [7.368, 5.939, 6.161], [3.02, 4.685, 14.274], [0.271, 10.687, 12.046], [5.408, 5.575, 13.98], [8.76, 8.874, 12.196], [9.496, 8.738, 6.489], [3.752, 9.564, 5.833], [1.523, 3.654, 6.789], [2.394, 6.161, 14.646], [0.581, 2.116, 9.546], [4.436, 4.094, 10.322], [0.493, 5.216, 5.093], [10.09, 4.617, 12.58], [6.892, 3.44, 6.954], [4.522, 8.343, 11.795], [9.544, 8.254, 8.05], [1.056, 6.641, 5.719], [1.211, 7.803, 9.476], [9.734, 6.216, 10.022], [0.432, 0.952, 10.632], [3.296, 7.754, 7.698], [2.926, 1.389, 6.572], [8.011, 1.134, 6.833], [9.179, 10.439, 12.395], [5.183, 2.91, 11.266], [10.473, 7.84, 5.536], [5.292, 7.533, 5.801], [9.605, 1.288, 6.805], [10.063, 10.273, 6.423], [5.248, 0.55, 9.52], [0.107, 3.94, 6.085], [7.954, 8.522, 5.946], [10.096, 2.412, 5.697], [1.687, 2.276, 13.815], [0.957, 2.88, 15.108], [3.652, 0.646, 17.963], [2.597, 4.397, 21.391], [9.317, 0.896, 22.772], [2.438, 9.538, 17.032], [5.315, 7.902, 21.197], [4.07, 0.898, 22.782], [6.731, 2.647, 21.672], [0.871, 7.949, 17.292], [7.828, 9.813, 17.703], [5.257, 0.876, 18.986], [10.568, 4.4, 21.186], [0.873, 2.642, 19.464], [10.566, 0.899, 21.19], [5.366, 2.651, 23.148], [6.256, 9.65, 19.437], [5.316, 0.902, 21.194], [1.484, 6.148, 21.672], [4.699, 3.415, 12.74], [0.637, 1.075, 13.36], [9.068, 4.068, 17.815], [10.565, 7.899, 21.187], [2.596, 7.9, 21.392], [6.152, 2.65, 19.441], [10.614, 2.65, 23.146], [8.174, 9.649, 23.196], [8.173, 6.144, 23.201], [10.223, 8.001, 15.448], [6.731, 9.648, 21.674], [1.226, 4.816, 17.358], [6.49, 0.847, 17.368], [2.923, 2.648, 23.208], [10.618, 7.939, 19.129], [10.649, 0.797, 18.974], [4.051, 6.129, 19.718], [2.924, 9.649, 23.207], [1.301, 9.644, 19.533], [4.068, 7.898, 22.784], [7.846, 0.898, 21.381], [5.316, 4.405, 21.197], [2.596, 0.898, 21.394], [6.67, 4.395, 17.473], [1.483, 2.648, 21.676], [3.603, 4.052, 18.187], [7.881, 5.995, 17.759], [6.679, 6.159, 19.556], [10.615, 9.644, 23.147], [9.32, 7.894, 22.773], [10.642, 4.513, 18.942], [8.172, 2.646, 23.195], [7.631, 2.645, 17.121], [5.232, 7.693, 19.063], [1.482, 9.647, 21.675], [2.851, 5.984, 18.002], [7.846, 4.398, 21.382], [8.89, 9.45, 16.066], [8.885, 6.5, 16.113], [3.927, 9.279, 15.713], [7.842, 7.896, 21.388], [4.068, 4.398, 22.783], [10.615, 6.145, 23.144], [9.319, 4.395, 22.771], [1.37, 6.211, 19.541], [8.507, 2.647, 15.468], [5.366, 6.149, 23.158], [6.883, 7.971, 17.52], [2.923, 6.149, 23.203], [5.287, 4.566, 19.025], [5.036, 6.252, 17.527], [9.249, 9.429, 19.028], [5.368, 9.65, 23.153], [6.729, 6.146, 21.68], [4.956, 3.315, 15.547], [3.214, 9.875, 13.52], [9.976, 4.488, 15.363], [2.968, 2.566, 16.538], [5.267, 7.429, 15.565], [3.48, 8.234, 18.256], [1.197, 9.359, 15.228], [1.11, 0.657, 17.255], [4.252, 6.115, 11.875], [1.807, 3.04, 12.396], [10.098, 0.928, 15.48], [8.262, 4.829, 11.136], [1.903, 5.447, 11.566], [9.376, 6.33, 19.017], [2.927, 7.252, 13.57], [0.786, 6.309, 14.647], [8.952, 1.237, 17.943], [0.819, 7.234, 12.213]]}, "run_times": ["melt and quench of 2 cells with the learned potential PET-MAD, 64 runs (162 atoms): 2,109 to 5,651 s each on 4 vCPUs (AMD EPYC, Intel Xeon).", "r²SCAN relaxation, 128 runs (162 atoms): 99 to 1,797 s each on 16 vCPUs (AMD EPYC, Intel Xeon).", "HSE06 single point, 4 runs (162 atoms): 420 to 709 s each on 16 vCPUs (AMD EPYC)."]}